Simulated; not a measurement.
{"formula": "Y2Hf2O7", "space_group": "Fd-3m", "property": "Seebeck coefficient against doping and temperature", "of": {"carriers": "holes"}, "method": {"name": "Boltzmann equation at a constant relaxation time, on HSE06's bands with spin–orbit coupling, as our own script fitted them to its levels and r²SCAN's", "program": "The DFT code and BoltzTraP2 26.3.1", "known_error": "In our only tests with gaps over 1 eV in r²SCAN, on three oxides and TiCoSb, whose gaps reach 2.2 eV, it fell short of all 14 measured coefficients, typically by a third."}, "notes": ["BoltzTraP2 interpolated the bands from 40 k-points that symmetry leaves distinct, and misses further points near the edges by about 2 meV.", "Each mass is that of one parabolic band with as many holes and the same conductivity or Seebeck coefficient.", "While one sign of carrier conducts, the coefficient depends on how the relaxation time changes with energy, and not on its length. The second set of values has scattering in proportion to the density of states, which in doped crystals missed measurements by more, nearly always falling short, and sometimes had the wrong sign.", "Doping only moves the Fermi level in the static crystal's bands, which is crude at 10²¹ per cm³. Phonon drag and polarons are left out, and whether the crystal can be so doped or so heated isn't calculated.", "The remaining notes are on the crystal's structure and ground state.", "The gap in r²SCAN is typically 20 to 30% too narrow, by our tests."], "caution": "Some of these results are doubtful; see the notes after them.", "structure": {"origin_choice": 2, "cell": {"a": 10.457}, "sites": [["Y", "16c", 0, 0, 0], ["Hf", "16d", 0.5, 0.5, 0.5], ["O", "8a", 0.125, 0.125, 0.125], ["O", "48f", 0.4117, 0.125, 0.125]], "relaxed_in": "r²SCAN", "starting_structure": "a calculated one from the Materials Project"}, "values": {"net_doping_per_cm3": [1e+18, 1e+19, 1e+20, 1e+21], "seebeck_coefficient_microvolt_per_K": {"300 K": [608, 412, 235, 126], "600 K": [752, 554, 359, 181], "900 K": [800, 601, 404, 210]}, "seebeck_coefficient_with_scattering_by_density_of_states_microvolt_per_K": {"300 K": [506, 310, 127, 23], "600 K": [635, 437, 244, 90], "900 K": [712, 514, 318, 141]}, "conductivity_over_relaxation_time_1e18_per_ohm_m_s": {"300 K": [0.021, 0.21, 2.0, 16], "600 K": [0.015, 0.15, 1.5, 13], "900 K": [0.012, 0.12, 1.1, 11]}, "fermi_level_below_the_valence_band_top_eV": {"300 K": [-0.11, -0.05, 0.02, 0.11], "600 K": [-0.31, -0.19, -0.07, 0.07], "900 K": [-0.53, -0.35, -0.17, 0.02]}, "conductivity_mass_in_electron_masses": {"300 K": [1.3, 1.3, 1.4, 1.8], "600 K": [1.9, 1.9, 1.9, 2.2], "900 K": [2.4, 2.4, 2.5, 2.7]}, "seebeck_mass_in_electron_masses": {"300 K": [2.4, 2.5, 2.8, 4.8], "600 K": [3.7, 3.7, 3.8, 4.0], "900 K": [3.6, 3.6, 3.6, 3.5]}, "highest_power_factor_over_relaxation_time_1e10_W_per_m_K2_s": {"300 K": 25, "600 K": 43, "900 K": 46}, "doping_at_that_power_factor_per_cm3": {"300 K": 1e+21, "600 K": 1e+21, "900 K": 1e+21}, "seebeck_coefficient_at_that_power_factor_microvolt_per_K": {"300 K": 126, "600 K": 181, "900 K": 210}, "gap_of_these_bands_eV": 4.72}, "ground_state": {"method": "r²SCAN", "program": "dft", "energy_above_hull_meV_per_atom": 34, "magnetic_order": "none"}, "notes_on_the_results": {"notes": ["The bands are r²SCAN's, corrected by a fit to HSE06's own levels at 33 k-points. Near the edges the fit misses a point that is left out of it by about 2 meV, on average.", "The bands have a gap of 4.72 eV, against a gap of 3.69 eV in r²SCAN with spin–orbit coupling.", "Within 0.3 eV of their top, the valence bands have maxima at Γ (one valley, shared by 2 bands), at X (3 valleys, shared by 2 bands, 0.09 eV lower) and at Γ (one valley, 0.22 eV lower). Valleys with a barrier of under 15 meV between them count as one.", "The highest power factor is sought among the dopings of 10¹⁷ to 10²¹ per cm³ that give the coefficient the carriers' own sign, and leave the Fermi level within 0.5 eV of the gap. At 300, 600 and 900 K it is still rising at one of those limits."]}, "run_times": {"this_property": ["r²SCAN+SOC single point with band energies, 4 runs (22 atoms, 3×3×3 k-mesh): from 10 s (bands at 3 k-points) to 35 s (bands at 51 k-points) on 16 vCPUs (AMD EPYC), summing to 72 s.", "Gaussian-process model of a hybrid's correction to the bands, 3 runs: 1 s each on 4 vCPUs (AMD EPYC), summing to 3 s.", "HSE06+SOC single point with band energies, 5 runs (22 atoms, 16 k-points, bands at 6 k-points, light settings): 74 to 86 s each on 32 vCPUs (AMD EPYC), summing to 6.8 min.", "BoltzTraP2, band interpolation and Boltzmann transport (22 atoms, 13 bands, 40 irreducible k-points): 5 s on 4 vCPUs (AMD EPYC).", "BoltzTraP2, band interpolation and search for valleys (22 atoms, 13 bands, 40 irreducible k-points): 2 s on 4 vCPUs (AMD EPYC).", "Together these used 3.9 vCPU-hours."]}}